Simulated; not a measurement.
{"formula": "Tl3SeF", "space_group": "P2_1/m", "property": "refractive index and optical absorption", "method": {"name": "r²SCAN+rVV10 by independent particles, moved to HSE06's gap, without excitons, local fields, phonons or spin–orbit coupling", "program": "dft", "known_error": "In our tests on 54 crystals with direct gaps over 1.2 eV, it missed the refractive index measured below the gap by 3% on average, while Abbe numbers were about a quarter too high, and absorption near the edge was often only half the measured."}, "notes": ["If p, d or f levels of Tl form a band edge, spin–orbit coupling mixes them, which can brighten a weak or forbidden transition, though not one that parity forbids, and can shrink the spread between polarisations.", "In our tests on five halides of Tl or Pb, HSE06's gap with the coupling was 0.4 to 1.0 eV narrower than the measured one.", "Coordinates of k are in the reciprocal axes of the conventional cell.", "The remaining notes are on the crystal's structure and ground state.", "With spin–orbit coupling a gap in r²SCAN+rVV10 is usually too narrow, so it needn't be nearer the real one than the gap without."], "caution": "Some of these results are doubtful; see the notes after them.", "values": {"refractive_index_at_long_wavelengths": 3.08, "electronic_permittivity": 9.49, "refractive_index_at_589_nm": 3.68, "refractive_index_at_589_nm_by_polarisation": {"along b": 3.35, "nearly perpendicular to the ab plane": 3.57, "at 7° from a": 4.1}, "birefringence_at_long_wavelengths": 0.384, "birefringence_at_589_nm": 0.747, "abbe_number": null, "onset_of_direct_absorption_at_1_per_μm_eV": 1.48, "onset_above_band_gap_eV": 1.01, "onset_of_direct_absorption_at_10_per_μm_eV": 1.84, "direct_absorption_at_589_nm_per_μm": 15, "efficiency_of_an_ideal_solar_cell_0.5_μm_thick_by_direct_absorption_percent": 5.2}, "structure": {"cell": {"a": 7.741, "b": 4.213, "c": 8.44, "beta": 96.03}, "sites": [["Tl", "2e", 0.0295, 0.25, 0.2078], ["Tl", "2e", 0.6131, 0.25, 0.8448], ["Tl", "2e", 0.714, 0.25, 0.4587], ["Se", "2e", 0.2357, 0.25, 0.8977], ["F", "2e", 0.4049, 0.25, 0.4051]], "relaxed_in": "r²SCAN+rVV10", "starting_structure": "a calculated one from the Alexandria database"}, "ground_state": {"method": "r²SCAN+rVV10", "program": "dft", "energy_above_hull_meV_per_atom": 52, "magnetic_order": "none"}, "notes_on_the_results": {"notes": ["Every transition is moved up by 0.22 eV, which makes the least direct gap 1.42 eV, as in HSE06. The band gap in HSE06 is 0.46 eV, and without phonons nothing is absorbed between the two.", "The transition across r²SCAN+rVV10's least direct gap, at a point near k = (0.5, 0.38, 0.02), is weak: its Kane energy 2|p|²/m is 0.69 eV, as a mean over polarisations. The first transition at that point whose mean Kane energy is 1 eV or more lies 0.89 eV higher.", "Some polarisation reaches 1 per μm at 1.42 eV, and at 1.68 eV all of them do, a spread of 0.26 eV. The first polarisation lies along b and the last at 44° from c, 90° apart.", "Up to 8 eV, the mean ε₂, smoothed by 0.1 eV, has a peak of 14 at 3.3 eV.", "Light of 589 nm lies above the direct gap, so the index there is the real part of a complex one, which we haven't tested and which can change fast with the wavelength. The mean index rises by 0.0440 from 656 to 486 nm, for an Abbe number of 61.0, which doesn't count, since the crystal absorbs at or near those wavelengths.", "Sunlight (AM1.5G) offers 66.8 mA/cm² above the band gap of 0.46 eV, of which a film 500 nm thick on a mirror, with no reflection at its front, absorbs 29.8 by direct transitions. With only the radiative loss of a perfect absorber with that gap, a film's efficiency would be 5.2%. With so indirect a gap a real film also absorbs with a phonon's help, as silicon does, and could be far more efficient.", "Spin–orbit coupling, which is left out, narrows the least direct gap by 0.13 eV, and may move the onsets by as much.", "The onsets share the error of HSE06's gap. In our tests on 27 semiconductors to which it gave under 1 eV, HSE06 missed the measured gap by 0.2 eV on average.", "The remaining notes are on the crystal's structure and ground state.", "The crystal's strongest bonds, judged by their lengths, formed layers before its relaxation, and now form a three-dimensional network.", "In r²SCAN+rVV10, a gap as narrow as this crystal's is often half the real one, or less."]}, "run_times": {"this_property": ["HSE06 single point with band energies (10 atoms, 72 k-points, bands at 7 k-points): 76 s on 16 vCPUs (Intel Xeon).", "r²SCAN+rVV10 single point with independent-particle optics (10 atoms, 140 k-points, 70-point k-mesh for the optics, 112 bands, k·p interpolation between the k-points): 38 s on 16 vCPUs (Intel Xeon).", "r²SCAN+rVV10 single point with independent-particle optics (10 atoms, 140 k-points, 1 k-point for the optics, 16 empty bands): 20 s on 16 vCPUs (Intel Xeon).", "Together these used 36 vCPU-minutes."]}}